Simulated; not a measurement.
{"formula": "LaCu11Ga", "space_group": "C2/m", "property": "electric field gradients and quadrupole couplings", "method": {"name": "r²SCAN", "program": "dft", "known_error": "In our tests on 74 crystals, 83 quadrupole couplings of various elements lay typically 10% from the measured ones, and within 25% four times in five, though small ones can be far off."}, "notes": ["The gradients are for atoms at rest. Vzz is the tensor's principal value of largest size. A coupling is the size of eQVzz/h, for the isotope's tabulated quadrupole moment Q (Stone, IAEA, INDC(NDS)-0833, 2021). A site's number counts its element's sites in the structure's order."], "caution": "Some of these results are doubtful; see the notes after them.", "values": {"sites": {"La": {"Vzz_1e21_V_per_m2": -4.6, "asymmetry": 0.68, "isotope": "139La", "quadrupole_coupling_size_MHz": 22.9, "highest_NQR_line_MHz": 4.67}, "Cu1": {"Vzz_1e21_V_per_m2": 1.98, "asymmetry": 0.35, "Vzz_axis": "at 64° to its shortest bond (to Ga)", "isotope": "63Cu", "quadrupole_coupling_size_MHz": 10.5, "highest_NQR_line_MHz": 5.38}, "Cu2": {"Vzz_1e21_V_per_m2": 5.45, "asymmetry": 0.52, "Vzz_axis": "at 65° to its shortest bond (to Cu)", "isotope": "63Cu", "quadrupole_coupling_size_MHz": 29.0, "highest_NQR_line_MHz": 15.1}, "Cu3": {"Vzz_1e21_V_per_m2": -3.12, "asymmetry": 0.3, "Vzz_axis": "at 37° to its shortest bond (to Cu)", "isotope": "63Cu", "quadrupole_coupling_size_MHz": 16.6, "highest_NQR_line_MHz": 8.43}, "Cu4": {"Vzz_1e21_V_per_m2": 3.04, "asymmetry": 0.61, "Vzz_axis": "towards a neighbouring Cu", "isotope": "63Cu", "quadrupole_coupling_size_MHz": 16.2, "highest_NQR_line_MHz": 8.58}, "Ga": {"Vzz_1e21_V_per_m2": 4.72, "asymmetry": 0.65, "isotope": "69Ga", "quadrupole_coupling_size_MHz": 19.5, "highest_NQR_line_MHz": 10.4}}}, "structure": {"cell": {"a": 4.821, "b": 11.917, "c": 6.573, "beta": 110.44}, "sites": [["La", "2a", 0, 0, 0], ["Cu", "2c", 0, 0, 0.5], ["Cu", "4e", 0.25, 0.25, 0], ["Cu", "8j", 0.1121, 0.3827, 0.2318], ["Cu", "8j", 0.1631, 0.1809, 0.3545], ["Ga", "2d", 0, 0.5, 0.5]], "relaxed_in": "r²SCAN", "starting_structure": "a calculated one from the Alexandria database"}, "ground_state": {"method": "r²SCAN", "program": "dft", "energy_above_hull_meV_per_atom": 41, "magnetic_order": "none"}, "notes_on_the_results": {"notes": ["By Löwdin's projections, Cu2's d orbitals hold 9.77 electrons, and dxy + dx²−y² − (dxz + dyz)/2 − dz² is +0.01, with z along the axis of Vzz; Cu3's d orbitals hold 9.76 electrons, and dxy + dx²−y² − (dxz + dyz)/2 − dz² is +0.02, with z along the axis of Vzz; Cu4's d orbitals hold 9.78 electrons, and dxy + dx²−y² − (dxz + dyz)/2 − dz² is +0.01, with z along the axis of Vzz. These counts move charge from anions to cations, so they compare only between sites with like neighbours, and to about 0.03 electron. A positive imbalance makes Vzz more positive, but uneven p orbitals, which aren't counted, often outweigh it.", "At La and Ga, a coarser mesh of k-points may change the gradient by up to a quarter, or by 0.04 × 10²¹ V/m² where it is small."]}, "run_times": {"this_property": ["r²SCAN single point with electric field gradients, 2 runs (13 atoms): 42 s (600 k-points) and 76 s (1,120 k-points) on 16 vCPUs (Intel Xeon).", "r²SCAN single point (13 atoms, 600 k-points): 43 s on 16 vCPUs (AMD EPYC).", "Together these used 43 vCPU-minutes."]}}